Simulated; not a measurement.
{"molecule": "GaCp3", "what": "The cross section and rate for the ionisation of tris(cyclopentadienyl)gallium by electrons, with its polarisability, in the gas", "formula": "C15H15Ga", "ligands": {"Cp": "cyclopentadienyl"}, "about": "Each species is calculated as one molecule in vacuum, in its lowest form found. Molecules are chosen to fill series, and some have never been made.", "series": ["The ions of MCp3, in the gas", "The ions of GaX3, in the gas", "The ions of GaCp₃₋ₙMeₙ, in the gas", "The ions of GaCp₃₋ₙClₙ, in the gas"], "method": {"structure": "The lowest form found of the neutral, a singlet, from starts that the learned potential OrbMol-v2 proposed. It was relaxed in ωB97X-D3(BJ), in PySCF.", "cross_section": "The binary-encounter-Bethe (BEB) model of Kim and Rudd (Phys. Rev. A 50, 3954), a formula with no fitted constant, on the binding and kinetic energies of Hartree–Fock orbitals from PySCF 2.15.1. Those are in def2-TZVP. The level with the largest share (88%) of the orbital that ωB97X-D3(BJ)'s ion lacks is moved to ωB97M-V's vertical ionisation energy, as is any that lies above that, and the others keep Hartree–Fock's energies, which are often too deep. The rates depend strongly on those levels, so they're rougher than the peak. It's the total over all the ions that a collision gives, but leaves out excitation followed by autoionisation. Orbitals of like energies are listed together. Atoms beyond Ne have that basis uncontracted, and SBKJC core potentials, after Huo and Kim (Chem. Phys. Lett. 319, 576). Ionisation from those cores is left out.", "on_G₀W₀'s_levels": "The same sum, on ωB97X-D3(BJ)'s orbitals in that basis, with their binding energies from PySCF's G₀W₀ (density-fitted, by analytic continuation), and with no level moved. Each estimates a band of the photoelectron spectrum, without spin–orbit coupling, though beyond about 20 eV a real band often breaks up into satellites. Levels that DFT puts deeper than 40 eV only keep DFT's energies, and are marked so. A level's make-up is Löwdin's, in the free atoms' orbitals.", "dipole_and_polarisability": "ωB97M-V without its VV10 term, in PySCF, with all electrons in x2c-TZVPPall and diffuse functions. The polarisability is the electronic part alone, from the dipole in small static fields."}, "checks_against_measurements": ["On 13 measured peak cross sections of main-group molecules (etchants, CO2 and halides of Si, Ga, Ge and Sn), BEB on Hartree–Fock's levels is off by a mean of 1.54 Å² (20.6%), and it misses the limits that were set beforehand (20% in values, 50% in their differences, and 85% of those with the right sign). Its mean signed error is -9.8%, and its largest is 3.71 Å². Its differences between related molecules are 38% off, and 10 of the 11 that are clearly not zero have the right sign. On those 13, BEB on G₀W₀'s levels is off by 22.7%, and misses the limits too. On 7 more (alcohols, oxides of nitrogen and C2H2), which are too few to judge, the two are off by 12.5% and 20.6%, or 16.1% and 19.5% with a rough value for SiMe4.", "The rates, and the cross sections away from the peak, aren't checked.", "On 240 measured photoelectron bands up to 20 eV, of 50 small closed-shell molecules with no metal (matched in order), G₀W₀ is off by a mean of 0.24 eV (1.6%) and at most 1.0 eV, which passes the limit of 3% that was set beforehand. On 58 measured first bands of closed shells, many with heavy atoms, G₀W₀ is off by a mean of 0.15 eV (1.3%) and at most 0.5 eV, which passes the limit of 3% that was set beforehand. Radicals' aren't checked.", "On 16 measured polarisabilities (of hydrides, halides, three metallocenes and OsO4), ωB97M-V is off by a mean of 0.31 Å³ (3.6%), which passes the limit of 6% that was set beforehand, as do its trends. It had no case like this one, so this counts as unchecked."], "vertical_ionisation_energy_eV": {"ωB97M-V": 8.12, "PBE0-D3(BJ)": 7.74, "r²SCAN-D4": 7.51, "B2GP-PLYP-D3(BJ)": 8.08}, "Hartree–Fock_orbitals_[binding_eV,kinetic_eV,electrons]": [[8.2, 29.6, 4, "moved to the ionisation energy"], [8.9, 27.0, 2], [8.9, 32.3, 4], [10.4, 28.9, 2], [13.3, 31.9, 4], [14.0, 36.1, 6], [14.3, 36.0, 8], [15.0, 34.7, 6], [15.3, 30.8, 4], [16.4, 23.9, 2], [19.0, 25.9, 6], [20.0, 35.8, 10], [20.3, 36.0, 2], [26.0, 42.7, 12], [31.3, 90.1, 6], [32.2, 351.1, 4], [32.3, 294.8, 6], [123.3, 166.7, 6], [179.3, 88.6, 2], [305.6, 435.9, 30]], "BEB_cross_section_Å²": {"10 eV": 1.5, "12 eV": 3.69, "15 eV": 7.03, "20 eV": 14.1, "30 eV": 24.9, "50 eV": 33.8, "70 eV": 35.6, "100 eV": 34.5, "200 eV": 27.4, "500 eV": 16.2, "1000 eV": 9.89}, "its_peak": {"eV": 72, "Å²": 35.6}, "BEB_rate_coefficient_for_Maxwellian_electrons_m³_per_s": {"kT = 2 eV": {"value": 1.8e-15, "with_the_methods'_highest_and_lowest_ionisation_energies": [1.8e-15, 2.3e-15]}, "kT = 3 eV": {"value": 1.1e-14, "with_the_methods'_highest_and_lowest_ionisation_energies": [1.1e-14, 1.3e-14]}, "kT = 5 eV": {"value": 5.8e-14, "with_the_methods'_highest_and_lowest_ionisation_energies": [5.8e-14, 6.3e-14]}, "kT = 10 eV": {"value": 2.6e-13, "with_the_methods'_highest_and_lowest_ionisation_energies": [2.6e-13, 2.8e-13]}}, "on_G₀W₀'s_levels": {"G₀W₀_levels_[binding_eV,kinetic_eV,electrons,make-up]": [[8.2, 32.0, 4, "99% C 2p"], [8.6, 34.7, 4, "90% C 2p"], [8.8, 28.9, 2, "89% C 2p"], [10.0, 30.8, 2, "84% C 2p"], [12.1, 34.9, 4, "81% C 2p"], [12.8, 37.0, 12, "77% C 2p"], [13.2, 35.4, 2, "75% C 2p, 22% H 1s"], [13.6, 35.7, 6, "70% C 2p, 27% H 1s"], [13.8, 31.2, 4, "81% C 2p"], [14.8, 25.5, 2, "71% C 2p"], [17.1, 26.5, 6, "59% C 2p, 28% H 1s"], [17.8, 37.0, 12, "48% C 2p, 25% C 2s"], [22.0, 52.1, 4, "52% C 2s, 28% C 2p"], [22.2, 45.1, 8, "55% C 2s, 29% C 2p"], [25.8, 338.1, 10, "95% Ga 3d"], [26.5, 49.3, 6, "62% C 2s, 22% C 2p"], [105.5, 165.6, 6, "100% Ga 3p", "DFT's"], [156.4, 87.9, 2, "99% Ga 3s", "DFT's"], [279.6, 435.4, 30, "99% C 1s", "DFT's"]], "BEB_cross_section_Å²": {"10 eV": 1.52, "12 eV": 3.73, "15 eV": 8.36, "20 eV": 16.9, "30 eV": 29.1, "50 eV": 38.7, "70 eV": 40.4, "100 eV": 39.0, "200 eV": 30.7, "500 eV": 18.1, "1000 eV": 11.0}, "its_peak": {"eV": 70, "Å²": 40.4}, "BEB_rate_coefficient_for_Maxwellian_electrons_m³_per_s": {"kT = 2 eV": 2e-15, "kT = 3 eV": 1.2e-14, "kT = 5 eV": 6.7e-14, "kT = 10 eV": 3.1e-13}, "agreement": "Its first level, at 8.18 eV, is 1% above ωB97M-V's vertical ionisation energy. Its peak is 14% above that on Hartree–Fock's levels, and its rate at kT = 3 eV is 12% above theirs."}, "in_ωB97M-V": {"dipole_moment_D": 0.01, "mean_polarisability_Å³": 29.4}, "atoms_in_ωB97X-D3(BJ)_Å": "Ga 0.000 0.000 0.000; C 1.639 -0.055 -1.173; C 1.790 1.395 -1.315; C 2.685 1.830 -0.358; C 3.167 0.696 0.380; C 2.574 -0.448 -0.115; H 1.371 -0.711 -2.006; H 1.267 2.004 -2.055; H 2.970 2.868 -0.175; H 3.874 0.740 1.212; H 2.751 -1.476 0.208; C -0.001 1.115 1.679; C -1.224 1.863 1.375; C -2.281 1.229 1.995; C -1.781 0.110 2.744; C -0.410 0.044 2.591; H 0.988 1.580 1.712; H -1.265 2.763 0.757; H -3.332 1.516 1.918; H -2.393 -0.584 3.324; H 0.271 -0.673 3.054; C -1.780 -0.473 -1.844; C -1.163 -1.317 -2.746; C -0.664 -2.467 -2.045; C -0.968 -2.342 -0.704; C -1.641 -1.056 -0.506; H -2.287 0.469 -2.061; H -1.054 -1.137 -3.818; H -0.115 -3.294 -2.501; H -0.753 -3.060 0.091; H -2.357 -0.874 0.300", "run_times": ["ωB97X-D3(BJ) relaxations of a neutral species, with its vibrations, and its single points in four functionals and with spin–orbit coupling, and its ions at that structure, its Hartree–Fock orbitals and its dipole in small fields, in PySCF (31 atoms): 2,020 s on 16 vCPUs (AMD EPYC).", "ωB97X-D3(BJ) single points of a neutral and its cation, with the neutral's Hartree–Fock orbitals and G0W0 levels, in PySCF (31 atoms): 792 s on 32 vCPUs (AMD EPYC)."]}